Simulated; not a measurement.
{"step": "Ni(iPr-amd)* → Ni* + iPr-amd*", "abbreviations": {"iPr-amd": "N,N'-diisopropylacetamidinate, C8H17N2"}, "face": "NiAl(100)", "about": "Part of a network of reactions for the thermal atomic layer deposition of NiAl on itself. The slab was cut from the crystal at rev-vdW-DF2's lattice (a = 2.881 Å), and is 8.6 Å thick, with its lowest 57% of atoms held and Al outermost. In rev-vdW-DF2 its surface energy is 26% above that of the lowest face that was tried, (110), at chemical potentials midway between those of the film's equilibria with its two neighbouring solids. In rev-vdW-DF2's tests of this slab with Cl, CO and an adatom, a finer k-mesh than the energies' moved an energy of adsorption by up to 0.02 eV (1.4%), a wider cell (where the site was the same) by 0.007 eV (0.4%), and more held layers by 0.03 eV (1.9%), where the percentages are of those energies' mean size.", "method": "Plane-wave PAW DFT in our DFT code. rev-vdW-DF2 made the structures and vibrations, from starts that learned potentials proposed, and r²SCAN+rVV10, optB88-vdW and RPBE are single points on those structures. optB88-vdW is close kin to rev-vdW-DF2, so their agreement shows little, and RPBE has no dispersion, so it binds large fragments too weakly. A star marks what is adsorbed. Each fragment is alone in its cell on a clean face, where a film that grows is crowded and rough. Energies are electronic, with no zero-point energy unless they say so. The slab is Al72Ni54, with its lowest 72 atoms held, in a cell of 1.49 nm² by 27.5 Å, with a dipole correction. Its k-mesh is 2×2 shifted for structures and 3×3 shifted for energies, which are extrapolated from a Gaussian smearing of 0.2 eV. Each energy had a search for lower electronic states. rev-vdW-DF2's also tested for a magnet, and the other methods have spin only where it found one. Wavenumbers are with the slab held still, so by the reduced mass the stretch of a bond to one of its atoms is too low, by up to about half where that atom is much the lighter. Reactants and products are each at their lowest found, and apart, from runs that aren't among those timed here. Atoms count as bonded within 1.22 times the sum of their covalent radii plus 0.1 Å, and hollows of different stacking aren't told apart.", "search": "The learned potential PET-MAD began 32 scans, and refined the lowest, which it also tried at 24 other places. Another learned potential climbed from 32 copies of the lowest tops. DFT tried 3 of the lowest paths, and a lower one may exist. Moves between sites and conformers are taken to be faster than the step. One calculator jumped between all these structures, which is the likely cause of any warning on its trajectory's energy.", "known_errors": ["Against 15 barriers of small molecules on Ru, Rh, Ir and NiAl, derived from measurements (three are those of functionals that match molecular beams, one of them RPBE), the mean absolute error was 0.41 eV (46% of the mean size) in rev-vdW-DF2, 0.50 (55%) in r²SCAN+rVV10, 0.35 (39%) in optB88-vdW and 0.16 (18%) in RPBE. On average rev-vdW-DF2 put the 7 from the gas 0.56 eV (77%) too low, the 5 splittings on the surface 0.29 eV (31%) too low and the 3 recombinations 0.28 eV (22%) too high. In rev-vdW-DF2, 29 differences between them of over 0.2 eV (0.87 on average) were 58% off, and 86% had the right sign. So rev-vdW-DF2 missed our pass mark (0.2 eV and 25%, with differences under 50% off and 85% right in sign). RPBE met it. Trends between faces are barely tested. No measured case had a halogen, a precursor or a large ligand, or was on Mo or a silicide.", "In all 26 whole reactions that were checked against tabulated enthalpies (of metal halides, carbonyls and RuO₄), all four methods put the way from the gaseous precursor to the film too far uphill, by a mean 1.6 to 1.9 eV a molecule (47% to 57% of the mean size). Their spread doesn't show this error, and how it's shared among the steps is unknown.", "A random 162 steps were searched again on PET-MAD alone, about three times as hard and from another seed. In rev-vdW-DF2 its top was over 0.1 eV lower (about 14% of a typical barrier) in 24, and that much higher in 11. Only 10 of the lower ones were converged saddles that lead to the products, and those were at most 0.5 eV lower.", "As a test of the program alone, VASP made r²SCAN+rVV10 single points on the same structures for 1099 steps of smaller fragments without spin. Its barriers differed from our DFT code's by a mean 0.004 eV (0.6% of their mean size), and by at most 0.03."], "outcome": "In DFT a rough band between a minimum of the reactants and one of the products showed no saddle above both, so the top is the highest minimum on it.", "top_above_the_reactants_eV": {"rev-vdW-DF2": 0.74, "r²SCAN+rVV10": 0.85, "optB88-vdW": 0.72, "RPBE": 0.72, "range": "0.13 eV, 17% of their mean size (0.13 eV without RPBE)"}, "reaction_energy_eV": {"rev-vdW-DF2": -0.3, "r²SCAN+rVV10": -0.14, "optB88-vdW": -0.35, "RPBE": -0.85, "range": "0.71 eV, 173% of their mean size (0.21 eV without RPBE)", "signs": "agree"}, "rates": {"about": "By transition-state theory, at kT/h over the highest in free energy of the top and the two sides, with no tunnelling, diffusion or count of equivalent paths. Where two fragments meet, a constant is per site, and is to be multiplied by both coverages. The adsorbate's atoms vibrate harmonically on a rigid slab, with imaginary modes and those under 50 cm⁻¹ raised to that, which understates the entropy of what is loosely bound.", "°C": [200, 300, 400], "forward": {"rev-vdW-DF2_zero_point_change_to_the_top_eV": -0.03, "rev-vdW-DF2_prefactor_over_the_top_at_300_°C_per_s": "4.1e+13", "log10_rate_constant_per_s": {"rev-vdW-DF2": [5.9, 7.3, 8.4], "r²SCAN+rVV10": [4.8, 6.4, 7.6], "optB88-vdW": [6.1, 7.5, 8.5], "RPBE": [6.2, 7.6, 8.6], "range": [1.4, 1.2, 1.0], "range_without_RPBE": [1.3, 1.1, 0.9]}}, "backward": {"rev-vdW-DF2_zero_point_change_to_the_top_eV": -0.09, "rev-vdW-DF2_prefactor_over_the_top_at_300_°C_per_s": "2.0e+12", "log10_rate_constant_per_s": {"rev-vdW-DF2": [2.1, 3.9, 5.3], "r²SCAN+rVV10": [2.7, 4.5, 5.7], "optB88-vdW": [1.8, 3.7, 5.1], "RPBE": [-3.5, -0.7, 1.3], "range": [6.2, 5.2, 4.4], "range_without_RPBE": [0.9, 0.8, 0.6]}}}, "in_rev-vdW-DF2": {"apart": {"Ni(iPr-amd)*": "Ni to 4 Al and 1 Ni; C to 1 Al; N to 1 Al; N to 2 Al", "Ni*": "Ni to 4 Al", "iPr-amd*": "N to 1 Al (×2)"}, "along_the_path": {"before": {"eV_against_the_top_on_the_structures_mesh": -0.73, "parting_Ni1–N7_Å": 2.08, "bonded": "Ni to 4 Al and 1 Ni; C to 1 Al; N to 1 Al; N to 2 Al"}, "top": {"eV_against_the_top_on_the_structures_mesh": 0.0, "parting_Ni1–N7_Å": 3.24, "bonded": "Ni to 4 Al and 1 Ni; C to 2 Al; N to 2 Al (×2)"}, "after": {"eV_against_the_top_on_the_structures_mesh": 0.0, "parting_Ni1–N7_Å": 3.24, "bonded": "Ni to 4 Al and 1 Ni; C to 2 Al; N to 2 Al (×2)"}}, "at_the_top": {"bonds_to_the_slab_Å": {"Ni1–Al(s)": [2.31, 2.32, 2.45, 2.45], "Ni1–Ni(s)": [2.72], "C6–Al(s)": [2.17, 2.25], "N7–Al(s)": [2.03, 2.05], "N18–Al(s)": [1.97, 2.04]}, "own_bonds_Å": {"C2–C6": 1.52, "C6–N7": 1.5, "N7–C8": 1.51, "C8–C10": 1.53, "C8–C14": 1.53, "C6–N18": 1.49, "N18–C19": 1.5, "C19–C21": 1.53, "C19–C25": 1.52}, "bader_charge_e": -3.96, "bader_charges_e": {"Ni1": -1.51, "C2": 0.02, "C6": -0.08, "N7": -1.41, "C8": 0.32, "C10": 0.01, "C14": 0.0, "N18": -1.46, "C19": 0.32, "C21": 0.01, "C25": 0.01}, "work_function_eV": {"clean": 4.24, "with_it": 3.55}, "d_band_centre_of_the_bonded_atoms_when_clean_eV": -1.96, "largest_move_of_a_slab_atom_Å": 0.25, "wavenumbers_cm-1": "50 69 82 94 111 124 141 155 159 183 189 199 215 217 223 249 253 268 295 329 342 360 395 402 444 486 527 591 641 728 766 830 857 886 888 910 922 923 940 1010 1068 1077 1092 1106 1108 1117 1142 1152 1280 1298 1324 1335 1337 1347 1354 1358 1368 1392 1403 1405 1418 1424 1430 1431 1434 1438 1455 2785 2791 2835 2907 2911 2927 2940 2959 2967 2973 2979 2983 2991 2993 3006 3016 3034", "structure_Å": "Ni1 0.00 0.00 1.28; C2 3.41 3.42 2.79; H3 3.20 3.09 3.82; H4 3.18 4.50 2.74; H5 4.49 3.33 2.62; C6 2.65 2.66 1.71; N7 1.19 2.99 1.64; C8 0.53 3.31 2.96; H9 1.23 3.00 3.74; C10 0.26 4.81 3.16; H11 -0.07 4.99 4.20; H12 1.16 5.41 2.98; H13 -0.54 5.16 2.49; C14 -0.75 2.51 3.18; H15 -1.11 2.65 4.21; H16 -1.56 2.81 2.50; H17 -0.58 1.42 3.04; N18 3.07 1.25 1.54; C19 3.44 0.36 2.68; H20 3.63 -0.62 2.20; C21 4.75 0.70 3.41; H22 4.65 1.51 4.14; H23 5.10 -0.20 3.95; H24 5.54 0.98 2.69; C25 2.28 0.16 3.65; H26 2.03 1.08 4.20; H27 2.53 -0.62 4.39; H28 1.38 -0.18 3.11; Ni(s) 0.11 0.13 -1.44; Al(s) 0.14 2.15 0.11; Al(s) 2.13 0.18 0.07; Al(s) -1.97 0.06 0.05; Al(s) 0.08 -1.97 0.07; Al(s) 4.03 2.09 0.04; Al(s) 2.09 4.00 0.10"}}, "notes": ["Whatever has over nine atoms other than H is in a wider cell than the rest. Each energy is taken against its own cell's clean slab.", "Another path has a saddle in rev-vdW-DF2, at +0.31 eV from this top."], "run_times": ["a search for a fragment's poses with the learned potential PET-MAD (154 atoms): 1,224 s on 16 vCPUs (AMD EPYC).", "a search for a step's saddles with the learned potential PET-MAD (154 atoms): 3,482 s on 16 vCPUs (Intel Xeon).", "rev-vdW-DF2 search for a saddle and its ends in our DFT code, with the learned potential PET-MAD choosing the steps, 2 runs (154 atoms): 1,088 to 2,915 s each on 16 vCPUs (AMD EPYC).", "rev-vdW-DF2 relaxation of a slab in our DFT code (126 atoms): 69 s on 16 vCPUs (Intel Xeon).", "rev-vdW-DF2 single point on a slab in our DFT code, with a search for lower electronic states, 3 runs (126 to 154 atoms): 41 to 930 s each on 16 vCPUs (AMD EPYC).", "r²SCAN+rVV10 single point on a slab in our DFT code, with a search for lower electronic states, 2 runs (126 to 154 atoms): 311 to 412 s each on 16 vCPUs (AMD EPYC, Intel Xeon).", "optB88-vdW single point on a slab in our DFT code, with a search for lower electronic states, 2 runs (126 to 154 atoms): 77 to 259 s each on 16 vCPUs (AMD EPYC, Intel Xeon).", "RPBE single point on a slab in our DFT code, with a search for lower electronic states, 2 runs (126 to 154 atoms): 196 to 225 s each on 16 vCPUs (Intel Xeon).", "searches for saddles and their ends with a learned potential, and not DFT (154 atoms): 10 s on one shared H100.", "rev-vdW-DF2 force constants of an adsorbate by finite differences in our DFT code, 5 runs (154 atoms): 893 to 1,865 s each on 16 vCPUs (AMD EPYC, Intel Xeon)."]}